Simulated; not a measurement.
{"formula": "Hf2Pd2Sn", "space_group": "P4/mbm", "property": "optical response and colour of a metal", "method": {"name": "r²SCAN", "program": "dft", "known_error": "In our tests on 21 metals, its reflectance near 633 nm missed the measured one by 4 percentage points in the median, but by 19 to 28 in copper, TiN and AuAl₂, and in an earlier test by 38 in VN."}, "notes": ["The spectrum is that of independent particles, without local fields or spin–orbit coupling. The free electrons' damping isn't calculated, but taken as 0.1 eV. The transitions between bands are smeared by 0.1 eV, and their lifetimes, which would smooth peaks and dips, are left out.", "A reflectance is a flat surface's at normal incidence, and the colour is that of its mirror reflection in daylight. They and ε are means over polarisations. The film is free-standing and has that mean ε, and the sunlight is AM1.5G. The sphere is far smaller than the wavelength, and a value for a range is a mean over photon energy.", "The lowest plasmon is taken as the first energy at which ε₁ rises through zero with an ε₂ under 2, or under 5 if that zero is sharp. The strongest peak of energy loss can lie far higher. Over 8 eV ε₁ often grazes zero, so the plasmon can be many eV wide, and another zero could have counted. Its energy hasn't been tested against measurement."], "structure": {"cell": {"a": 7.413, "c": 3.446}, "sites": [["Hf", "4g", 0.1681, 0.6681, 0], ["Pd", "4h", 0.3706, 0.8706, 0.5], ["Sn", "2b", 0, 0, 0.5]], "relaxed_in": "r²SCAN", "starting_structure": "a calculated one from the Alexandria database"}, "values": {"unscreened_plasma_energy_of_free_electrons_eV": 3.88, "least_unscreened_plasma_energy_over_polarisations_eV": 2.68, "polarisation_of_plasmon_and_onset": "along c", "lowest_plasmon_eV": 9.16, "interband_onset_eV": null, "reflectance_percent": {"450 nm": 54, "550 nm": 57, "633 nm": 55, "650 nm": 55}, "permittivity_at_633_nm": {"ε1": 6.8, "ε2": 21}, "interband_ε2": {"0.5 eV": 24, "0.75 eV": 26, "1 eV": 39, "1.25 eV": 38, "1.5 eV": 27, "2 eV": 22, "3 eV": 17, "5 eV": 9.2}, "colour_CIELAB": {"L*": 79, "a*": 0, "b*": 1, "C*": 1}, "sunlight_absorbed_by_an_opaque_piece_percent": 42, "daylight_through_a_10_nm_film_percent": 18, "width_of_hyperbolic_range_eV": 0.1, "absorption_of_a_small_sphere_in_water_um2_per_um3": {"400 to 700 nm": 13, "700 to 1350 nm": 3.6}, "mean_interband_ε2_from_800_to_2500_nm": 32}, "ground_state": {"method": "r²SCAN", "program": "dft", "energy_above_hull_meV_per_atom": 65, "magnetic_order": "none"}, "notes_on_the_results": {"notes": ["The free electrons' plasma energy is 3.88 eV (2.7 across c and 5.5 along c). The plasmon is given for light polarised along c, where the crystal conducts best. That polarisation's ε₁ first rises through zero at 2.49 eV, but with an ε₂ of 10 that is too damped to count as a plasmon. The lowest zero that is sharp, or has little loss, is the plasmon at 9.16 eV.", "Up to 8 eV, the mean ε₂ of the transitions between bands has a local peak of 39 at 1.1 eV. For light polarised along c, the ε₂ of the transitions between bands is already over 1 at 0.3 eV, the lowest energy that is looked at, so no onset is given. A clear window, in which it stays under 1 just above the plasmon, is looked for only where the plasmon lies under 5 eV.", "At 633 nm, by axis, ε is 14 + 25i across c and −6.7 + 15i along c. Depending on the polarisation, it reflects 52% across c and 60% along c, a contrast of 7 points by the unrounded values.", "The absorption of a small sphere of it in water has no strong, clear peak between 0.5 and 5 eV, but rises to 55 μm² per μm³ by 5 eV. The sphere's plasmon needs ε₁ near −3.5 and a small ε₂.", "From 0.56 eV to 0.66 eV the crystal is hyperbolic: ε₁ is negative for one polarisation and positive for another, and in both larger in size than ε₂. The loss matters least at 0.60 eV, where ε is 23 + 19i across c and −58 + 47i along c. Its lower end is set by the positive ε₁, and just beyond it ε is 18 + 19i across c. Its upper end is set by the negative ε₁, and just beyond it ε is −39 + 40i along c.", "The remaining notes are on the crystal's structure and ground state.", "Another structure of this formula, one built by analogy in space group P4_2/mnm, lies 28 meV per atom below the crystal."]}, "run_times": {"this_property": ["r²SCAN single point with independent-particle optics (10 atoms, 350 k-points, 175-point k-mesh for the optics, 202 bands, k·p interpolation between the k-points): 3.0 min on 4 vCPUs (Intel Xeon)."]}}